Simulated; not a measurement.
{"subject": "Diffusion of one Sn adatom on Ir(111)", "series": ["Adatoms on Ir(111), in which the adatom changes", "Sn adatoms on metals' close-packed faces, in which the substrate's metal changes"], "substrate": "The cell has Ir₆₄ and one adatom, in 10.84 × 10.84 Å at 60°, and is 22.1 Å high. It was cut from the fcc crystal (a = 3.834 Å in r²SCAN+rVV10), with close-packed rows along x, and its lowest 32 atoms are held. The clean slab was relaxed in each semilocal method, also from one random shake, which found nothing lower by over 0.02 eV. No other reconstruction was tried, whatever the real face does.", "method": {"r²SCAN+rVV10": "Plane-wave PAW in the DFT code, with a cutoff of 570 eV (the middle of a smooth one), 3 × 3 k-points centred on Γ, Gaussian smearing of 0.15 eV extrapolated to zero, and a dipole correction. Sites and saddles were run without spin, unless a test of each found a lower magnetic state. Each site and saddle is converged to 0.03 eV/Å on DFT's own forces, and each saddle's DFT curvature along its path is negative or nearly zero, unless a doubt says otherwise. Forces had an SCF tolerance of 1e-6 eV an atom, which is looser than the default. Each energy had the default, and the program's search for lower electronic states.", "PBEsol": "Converged in the same way at its own lattice constant (-0.1%), with a cutoff of 420 eV. Its points began at r²SCAN+rVV10's, and it had no search of its own for other sites or paths.", "RPBE": "Converged in the same way at its own lattice constant (+1.4%), with a cutoff of 420 eV. Its points began at r²SCAN+rVV10's, and it had no search of its own for other sites or paths.", "search": "The learned potential PET-MAD-S v1.6.0 and then PET-OMat-S v1.0.0, corrected to this case's 11 r²SCAN+rVV10 points, proposed the structures. From 6 unlike places it found 2 sites and traced 1 path between sites, and 4 exchanges with one surface atom, of which DFT followed the lowest if it came within about 0.6 eV of the hops. Every energy here is DFT's, but which sites a saddle joins, and the stability of each point in other directions, rest on that corrected potential. An exchange that DFT didn't follow can still end far below the adatom's lowest site.", "left_out": "The energies have no zero-point or thermal part, and no spin–orbit coupling. The cell is neutral, and the surface has no defects but those named."}, "known_errors": ["Against 87 measured barriers on flat faces, mostly of metals, r²SCAN+rVV10's median error is 26% (0.08 eV), more often too high than too low, which misses our mark of 20%. Between cases that share an adatom or a substrate and differ by over 0.1 eV, it has the right order in 169 of 186 pairs, with a mean error of 47% of the mean difference. The measurements have errors too, and those of different laboratories sometimes differ severalfold. On the 67 that all three have, the median errors are 25% in r²SCAN+rVV10, 26% in PBEsol and 19% in RPBE.", "Against 26 measured adsorption energies of metal atoms, nearly all on metals, r²SCAN+rVV10's median error is 26% (0.53 eV; always guessing the measured median gives 15%), and it binds too strongly in 21. That misses our mark of 10%.", "A harder search from other starts, begun on another potential, was made for 24 random cases of this sort. It changed none of 31 barriers by over 0.03 eV, and 2 more had a value in only one of the searches. Rearranged structures are only met by chance, and it met one over 0.1 eV below the usual search's lowest in 1 of those cases. In one its lowest site was 1.6 eV (20%) higher.", "In 15 random cases on flat metals, two more layers with a finer k-mesh and more vacuum changed barriers by a mean of 0.01 eV (2% of their mean size) and at most 0.03 eV, and adsorption energies by a mean of 0.04 eV (1% or less of their mean size) and at most 0.14 eV. In 1 case the larger cell gave no barrier. In one more the two cells' lowest sites were unlike structures, 2.8 eV apart.", "In 11 random cases on flat metals, a wider cell changed barriers by a mean of 0.01 eV (3% of their mean size) and at most 0.07 eV, and adsorption energies by a mean of 0.04 eV (1% of their mean size) and at most 0.11 eV. In one more the two cells' lowest sites were unlike structures, 1.1 eV apart."], "meanings": "An adsorption energy is from the clean slab and the free atom, and is negative where the atom binds. A barrier for hopping is the highest saddle on the lowest route that was found from the adatom's lowest site to a copy of it, less that site's energy. A structure counts as rearranged, and not as a site, if an atom of the slab has left its place, or if the adatom lies over 2 Å below where it would touch the slab from above (by covalent radii).", "energies_eV": {"barrier for hopping, in the easiest direction": {"r²SCAN+rVV10": 0.137, "PBEsol": 0.122, "RPBE": 0.106}, "adsorption energy": {"r²SCAN+rVV10": -4.96, "PBEsol": -4.971, "RPBE": -4.079}}, "agreement_between_methods": ["The barrier for hopping spans 0.031 eV among these 3 methods, or 25% of their mean size.", "The adsorption energy spans 0.892 eV among these 3 methods, or 19% of their mean size.", "They agree on the sign of each energy that more than one of them gives."], "rates_per_second": {"about": "At 25, 100, 250 and 400 °C, for crossing one copy of that saddle from the site that its barrier counts from, by transition-state theory with no tunnelling or recrossing. Every method takes r²SCAN+rVV10's prefactors, which treat the adatom alone, on a held slab, as a quantum harmonic oscillator. The prefactors haven't been checked against measurements, and an error of 0.1 eV in a barrier changes a rate 49-fold at 25 °C and 5.6-fold at 400 °C.", "hopping, in the easiest direction": {"prefactor": "1.4e12, 1.4e12, 1.4e12, 1.4e12 (from vibrations of 2.0, 2.0 and 4.9 THz at the site, and 2.7 and 5.0 THz across the saddle)", "note": "The barrier is under 3 kT from 250 °C in PBEsol and RPBE, and from 400 °C in r²SCAN+rVV10. The motion is then no longer by separate hops, and the rate is only a scale.", "r²SCAN+rVV10": "7.0e9, 2.0e10, 6.9e10, 1.4e11", "PBEsol": "1.2e10, 3.2e10, 9.6e10, 1.8e11", "RPBE": "2.3e10, 5.3e10, 1.4e11, 2.3e11", "fastest_over_slowest": "3.3, 2.6, 2, 1.7"}}, "routes_in_r²SCAN+rVV10": {"barrier for hopping, in the easiest direction": "Routes of this height span the whole plane. On the corrected potential one of them has 2 moves, of 1.6 and 1.6 Å, and advances by (-2.7, 0.0) Å."}, "sites_and_saddles_in_r²SCAN+rVV10": {"lowest site": {"place": "an fcc hollow (above no atom of the second layer)", "nearest_neighbours_A": "3 Ir at 2.69", "height_over_the_clean_slab's_outermost_atom_A": 2.22, "most_displaced_atom_of_the_slab": "Ir, by 0.06 Å", "adatom's_Bader_charge_e": 0.68, "adatom's_Hirshfeld_moment_muB": 0.0, "change_in_the_work_function_eV": -0.37, "atoms_around_the_adatom_A": "Sn 0.00 0.00 0.00; Ir 1.38 -0.80 -2.17; Ir -1.39 -0.80 -2.17; Ir 0.00 1.60 -2.17; Ir 0.00 -3.15 -2.21; Ir 2.73 1.58 -2.21; Ir -2.73 1.58 -2.21"}, "saddle of the hop": {"energy_over_the_lowest_site_eV": 0.137, "place": "a bridge", "nearest_neighbours_A": "2 Ir at 2.62", "height_over_the_clean_slab's_outermost_atom_A": 2.24, "most_displaced_atom_of_the_slab": "Ir, by 0.07 Å", "adatom's_Bader_charge_e": 0.68, "adatom's_Hirshfeld_moment_muB": 0.0, "change_in_the_work_function_eV": -0.42, "adatom's_rough_share_of_the_motion_along_the_path": 0.97, "atoms_around_the_adatom_A": "Sn 0.00 0.00 0.00; Ir -1.42 0.01 -2.21; Ir 1.42 0.01 -2.21; Ir 0.00 -2.36 -2.20; Ir 0.00 2.36 -2.21; Ir -2.72 -2.35 -2.25; Ir 2.72 -2.35 -2.25; Ir -2.73 2.36 -2.24; Ir 2.73 2.36 -2.24"}, "other site 1": {"energy_over_the_lowest_site_eV": 0.004, "place": "an hcp hollow (above an atom of the second layer)", "nearest_neighbours_A": "3 Ir at 2.69", "height_over_the_clean_slab's_outermost_atom_A": 2.19, "most_displaced_atom_of_the_slab": "Ir, by 0.08 Å", "adatom's_Bader_charge_e": 0.68, "adatom's_Hirshfeld_moment_muB": 0.0, "change_in_the_work_function_eV": -0.37, "atoms_around_the_adatom_A": "Sn 0.00 0.00 0.00; Ir 0.00 -1.62 -2.15; Ir -1.41 0.81 -2.15; Ir 1.41 0.81 -2.15; Ir -2.73 -1.57 -2.19; Ir 2.73 -1.57 -2.19; Ir 0.00 3.15 -2.19"}}, "clean_surface": {"work_function_eV": {"r²SCAN+rVV10": 5.57, "PBEsol": 5.57, "RPBE": 5.31}, "top_layer's_d_band_centre_from_the_Fermi_level_eV": {"r²SCAN+rVV10": {"Ir": -2.32}}}, "free_atom": {"moment_muB": {"r²SCAN+rVV10": 2.0, "PBEsol": 2.0, "RPBE": 2.0}, "has_fractional_occupations_in": ["PBEsol"]}, "run_times": ["r²SCAN+rVV10 relaxation of a bulk metal in the DFT code (1 atoms): 12 s on 8 vCPUs (AMD EPYC).", "r²SCAN+rVV10 relaxation of a clean slab (64 atoms): 551 s on 16 vCPUs (AMD EPYC).", "search for sites and paths on the learned potential PET-MAD-S v1.6.0 (65 atoms): 163 s on 8 vCPUs (AMD EPYC).", "r²SCAN+rVV10 single points that steer the search in the DFT code (65 atoms): 254 s on 16 vCPUs (Intel Xeon).", "search for sites and paths on the learned potential PET-OMat-S v1.0.0, corrected to the DFT points so far, 2 runs (65 atoms): 79 to 128 s each on 8 vCPUs (AMD EPYC).", "r²SCAN+rVV10 points that settle a minimum, and its search for lower states, in the DFT code, 2 runs (65 atoms): 1,365 to 2,076 s each on 16 vCPUs (Intel Xeon).", "r²SCAN+rVV10 points that settle a saddle, and its search for lower states, in the DFT code (65 atoms): 1,103 s on 16 vCPUs (Intel Xeon).", "r²SCAN+rVV10 single point of a clean slab, with the search for lower states, in the DFT code (64 atoms): 474 s on 16 vCPUs (AMD EPYC).", "r²SCAN+rVV10 states of a free atom in the DFT code (1 atoms): 113 s on 8 vCPUs (AMD EPYC).", "r²SCAN+rVV10 single points for the adatom's vibrations in the DFT code, 2 runs (65 atoms): 434 to 617 s each on 16 vCPUs (AMD EPYC 9755, Intel Xeon Platinum 8488C).", "PBEsol relaxation of a bulk metal in the DFT code (1 atoms): 8 s on 8 vCPUs (AMD EPYC).", "PBEsol relaxation of a clean slab, 2 runs (64 atoms): 17 to 185 s each on 16 vCPUs (AMD EPYC).", "PBEsol single point of a clean slab, with the search for lower states, in the DFT code (64 atoms): 175 s on 16 vCPUs (AMD EPYC).", "PBEsol states of a free atom in the DFT code (1 atoms): 70 s on 8 vCPUs (AMD EPYC).", "PBEsol points that settle a minimum, and its search for lower states, in the DFT code, 2 runs (65 atoms): 203 to 303 s each on 16 vCPUs (AMD EPYC).", "PBEsol points that settle a saddle, and its search for lower states, in the DFT code (65 atoms): 188 s on 16 vCPUs (AMD EPYC).", "RPBE relaxation of a bulk metal in the DFT code (1 atoms): 9 s on 8 vCPUs (AMD EPYC).", "RPBE relaxation of a clean slab, 2 runs (64 atoms): 16 to 190 s each on 16 vCPUs (AMD EPYC).", "RPBE single point of a clean slab, with the search for lower states, in the DFT code (64 atoms): 210 s on 16 vCPUs (AMD EPYC).", "RPBE states of a free atom in the DFT code (1 atoms): 39 s on 8 vCPUs (AMD EPYC).", "RPBE points that settle a minimum, and its search for lower states, in the DFT code, 2 runs (65 atoms): 239 to 387 s each on 16 vCPUs (Intel Xeon).", "RPBE points that settle a saddle, and its search for lower states, in the DFT code (65 atoms): 186 s on 16 vCPUs (AMD EPYC)."]}